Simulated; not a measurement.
{"formula": "Ta4Mn3Ru", "space_group": "Pmmm", "property": "Bader charges", "method": {"name": "r²SCAN, with Bader's analysis of the density", "program": "our DFT code", "known_error": "In our tests on over 100 crystals, our DFT code's and VASP's mean charges of an element differed by 0.01 e in the median, and by about 0.3 e at most, in perchlorates, where our DFT code's match a calculation with all the electrons."}, "notes": ["Sites are numbered by element in the order of the structure's list, and are given only where an element's atoms differ by 0.05 e or more.", "A Bader charge is not an oxidation state: in a salt it's usually smaller, and in an alloy it also counts how the atoms share the space.", "Our own script averages the atoms' charges, and gives any maximum of the density on a bond between two like atoms of a non-metal or metalloid to those atoms.", "Electrons between the atoms, as in an electride, count as an atom's unless the density has a maximum there.", "The values leave out spin–orbit coupling."], "values": {"mean_charges_e": {"Ta": 0.86, "Mn": -0.67, "Ru": -1.45}, "charges_of_unlike_sites_e": {"Ta1": 0.74, "Ta2": 1.02, "Ta3": 0.84, "Mn1": -0.76, "Mn2": -0.62}, "mean_basin_volumes_Å3": {"Ta": 14.2, "Mn": 13.7, "Ru": 18.2}}, "structure": {"cell": {"a": 3.074, "b": 4.36, "c": 8.674}, "sites": [["Ta", "1a", 0, 0, 0], ["Ta", "1c", 0, 0, 0.5], ["Ta", "2r", 0, 0.5, 0.2406], ["Mn", "1f", 0.5, 0.5, 0], ["Mn", "2s", 0.5, 0, 0.25], ["Ru", "1h", 0.5, 0.5, 0.5]], "relaxed_in": "r²SCAN", "starting_structure": "a calculated one from the Alexandria database"}, "ground_state": {"method": "r²SCAN", "program": "our DFT code", "energy_above_hull_meV_per_atom": 8, "magnetic_order": "none"}, "run_times": {"this_property": ["Our DFT code, r²SCAN single point with Bader charges (8 atoms, 704 k-points): 59 s on 4 vCPUs (AMD EPYC)."]}}